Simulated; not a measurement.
{"formula": "BaLa2F8", "space_group": "C2/m", "property": "Bader charges", "method": {"name": "r²SCAN, with Bader's analysis of the density", "program": "our DFT code", "known_error": "In our tests on over 100 crystals, our DFT code's and VASP's mean charges of an element differed by 0.01 e in the median, and by about 0.3 e at most, in perchlorates, where our DFT code's match a calculation with all the electrons."}, "notes": ["A Bader charge is not an oxidation state: in a salt it's usually smaller, and in an alloy it also counts how the atoms share the space.", "Our own script averages the atoms' charges, and gives any maximum of the density on a bond between two like atoms of a non-metal or metalloid to those atoms.", "The remaining notes are on the crystal's structure and ground state.", "The gap of a halide in r²SCAN is typically 25 to 35% too narrow, by our tests."], "values": {"mean_charges_e": {"Ba": 1.76, "La": 2.37, "F": -0.81}, "mean_basin_volumes_Å3": {"Ba": 23.8, "La": 17.6, "F": 14.6}}, "structure": {"cell": {"a": 7.348, "b": 11.025, "c": 4.44, "beta": 101.82}, "sites": [["Ba", "2a", 0, 0, 0], ["La", "4h", 0, 0.323, 0.5], ["F", "4g", 0, 0.2447, 0], ["F", "4i", 0.377, 0, 0.2043], ["F", "8j", 0.1862, 0.1358, 0.5663]], "relaxed_in": "r²SCAN", "starting_structure": "a calculated one, made by putting other elements into a structure from the Materials Project or the Crystallography Open Database and relaxing it with the learned potential PET-OMat"}, "ground_state": {"method": "r²SCAN", "program": "our DFT code", "energy_above_hull_meV_per_atom": 39, "magnetic_order": "none"}, "run_times": {"this_property": ["Our DFT code, r²SCAN single point with Bader charges (11 atoms, 224 k-points): 14 s on 4 vCPUs (AMD EPYC)."]}}